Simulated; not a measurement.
{"formula": "CsSmS2", "space_group": "P6_3/mmc", "property": "band gap", "method": {"name": "HSE06, without phonons or spin–orbit coupling", "program": "our DFT code", "known_error": "In our tests on six semiconductors with 4f electrons in the core, HSE06's gap was narrower than the measured one, mostly an edge of absorption, by 0.35 eV on average and by up to 0.6."}, "notes": ["Real 4f levels can lie within the gap, and absorb light below it.", "The remaining notes are on the crystal's structure and ground state.", "Sm is calculated as trivalent, with its 4f electrons held in the core, so their moment and levels are left out. Its PAW file is pslibrary's, regenerated with an added f projector that was set by agreement with VASP.", "Sm's empty 4f level may really lie below the conduction band, and narrow the gap."], "structure": {"cell": {"a": 4.144, "c": 16.063}, "sites": [["Cs", "2c", "1/3", "2/3", 0.25], ["Sm", "2a", 0, 0, 0], ["S", "4f", "1/3", "2/3", 0.5934]], "relaxed_in": "r²SCAN+rVV10", "starting_structure": "a calculated one from the Open Quantum Materials Database"}, "values": {"band_gap_eV": 3.06, "gap_type": "indirect", "valence_top_at": "Γ", "conduction_bottom_at": "M", "least_direct_gap_eV": 3.57, "least_direct_gap_at": "M"}, "ground_state": {"method": "r²SCAN+rVV10", "program": "our DFT code", "energy_above_hull_meV_per_atom": 0, "band_gap_eV": 2.47, "magnetic_order_without_4f_moments": "none"}, "run_times": {"this_property": ["Our DFT code, HSE06 single point (8 atoms, 72 k-points): 23 s on 16 vCPUs (AMD EPYC)."]}}